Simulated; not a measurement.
{"property": "core-level binding energies and their shifts (XPS)", "surface": "bare α-Al₂O₃(1-102)", "species": "SiMe3Cl (chlorotrimethylsilane), adsorbed whole. Its Cl is bonded to 1 Al of the surface.", "structure_from": "r²SCAN+rVV10 in our DFT code relaxed it, after a search with a learned potential. It's the lowest structure found in which the adsorbate stays whole, but the search also met a lower product of a reaction. In that functional it lies at -0.91 eV from the clean slab and the free adsorbate.", "series": ["Core levels after adsorption of SiMe3Cl on bare Al₂O₃, changing its form and face", "Core levels after adsorption of SiMe3Cl on α-Al₂O₃(1-102), changing how the surface is ended"], "slab": "The slab was cut from the bulk crystal, with 3 layers of five planes, of which the lowest is held. Its back is bare and relaxed. Here its cell has 90 O, 60 Al, Si, 3 C, 9 H and Cl in all, on 1.22 nm², which makes 0.82 of the added species per nm².", "definition": "A binding energy is the energy that takes one electron out of that atom's core shell, with the other electrons relaxed and the nuclei held, as in the main line of an X-ray photoelectron spectrum (XPS). It counts from the clean face's vacuum level, with the substrate's own lines held where they are on the clean face, as spectra are aligned in practice. A measured spectrum counts from the sample's Fermi level, and so lies several eV lower, so it's the distances between the lines here, the substrate's included, that compare with one. A shift is this line less the other, so that a positive one is a higher binding energy. Its initial-state part is the change in the depth of the shell's Kohn–Sham level without a hole, and its final-state part is the rest, which is negative where the hole is better screened. Satellites, multiplets and vibrations are left out.", "method": "Plane-wave PAW DFT in VASP 6.6.1, in r²SCAN, HSE06 and PBEsol, all on that one structure, with a cutoff of 450 eV, real-space projectors, Gaussian smearing of 0.05 eV, the Γ point, and the Coulomb kernel cut off across the vacuum. The PAW files are O, Al_GW, Si_GW, C, H and Cl_GW. Each energy is the difference of two self-consistent total energies, with and without the hole (ΔSCF). The hole is spherical and has no spin, and the rest of the core is frozen. The runs have no spin. The electron leaves the slab. Our own classical correction turns the thin slab, with a hole in every cell, into a thick solid with one hole. It treats the hole as a charge in a layered dielectric (after Komsa and Pasquarello, Phys. Rev. Lett. 110, 095505, 2013), whose permittivity is the slab's own answer to a field in r²SCAN. With a hole the bands' fillings are held, with few or no empty bands, so VASP's warnings of too few bands and of their order are expected. The energy is minimised until a step gains under 3 meV, or for at most 16 steps (twice, if those still gain over 30), in PBEsol from the ground state's orbitals, and then in each other functional from the last one's. That aims at the state which grows out of the ground state, though where the hole pulls an empty level down, electrons can drift into it. Charges are Bader's, from critic2, and count the hole's own. They're only a rough guide to a shift, since a hole makes its atom's basin swell, and the border between two atoms of one element moves easily. So a species' gain of Bader electrons overstates what the hole draws from the slab, most of all where its atom is bonded to the surface. A bond here is a distance within about 0.4 Å of the sum of two covalent radii.", "scale": "The calculation gives only differences, so each functional is made to match one measured line of each element, which no shift depends on: Si 2p3/2 at 107.1 eV in SiH4 gas (our estimate from the 107.3 eV that Ozaki et al., 2016 give for Si 2p, which we take for the doublet's centre); Cl 2p3/2 at 207.39 eV in HCl gas (as given by Beach, 1985); C 1s at 290.84 eV in CH4 gas (as given by Wang and Chong, 2025); Al 2p3/2 at 72.7 eV from the Fermi level in aluminium (as given by Preobrajenski et al., 2021), with HSE06 made to match r²SCAN on AlCl3 gas instead; O 1s at 539.9 eV in H2O gas (as given by Ozaki et al., 2016). ", "known_errors": "Our lab check was on OH, water and small molecules on oxides, half of them on TiO₂. r²SCAN missed 14 measured shifts between two lines of one element in one sample by 0.30 eV on average, or 11% of their mean size (HSE06 by 0.31 eV and PBEsol by 0.29 eV), and by 1.1 at most, and had the right sign in 14 of the 14 of 0.2 eV or more. It missed 4 distances between lines of unlike elements by 0.34 eV on average, or 0.16% (HSE06 by 0.26 eV and PBEsol by 0.53 eV), and by 0.5 at most. That met our own marks. It had no case like this one, with such a species on this sort of substrate, so these values' errors may be larger. The scale of Al is set in a metallic crystal, and carries over to other materials less well. On such scales r²SCAN's binding energies of gases were off from measurements by -0.1 to +0.1 eV for Sn, -1.2 to -0.3 eV for Ti, -1.1 to -0.3 eV for Cr, +0.3 to +0.4 eV for Fe and +0.2 to +0.9 eV for Co (at most 0.3%), and no other element was tested. A distance between such a line and another element's has that error too, and shifts between like compounds should be surer. On the molecules by which we chose the PAW files, r²SCAN's shifts differed on average from those of all-electron PySCF, whose whole core relaxes, by 0.18 eV for Si (7%; 6 molecules; 0.11 eV in the final-state part alone), 0.09 eV for Cl (3%; 7 molecules; 0.03 eV in the final-state part alone), 0.05 eV for C (1%; 10 molecules; 0.03 eV in the final-state part alone), 0.15 eV for Al (6%; 6 molecules; 0.09 eV in the final-state part alone) and 0.03 eV for O (2%; 8 molecules; 0.05 eV in the final-state part alone). In tests on a few insulators and semiconductors, a line moved by 0.03 eV on average and 0.16 at most with the holes twice as far apart, at the same coverage (21 holes, in PBEsol); by 0.03 eV on average and 0.10 at most with a thicker slab (9 holes, in PBEsol); by 0.01 eV on average and 0.08 at most with a finer k-mesh (15 holes, in PBEsol); by 0.03 eV on average and 0.13 at most with a cutoff of 600 eV and exact projectors (9 holes, in r²SCAN). Between our thin slabs of one compound, the distance of the substrate's own lines from each other varies by up to about 0.4 eV (0.7 in SrTiO₃). No shift of a surface species from a free molecule was checked against measurements, and such a one also has the error of the face's vacuum level. The lines are for this coverage, and include the field of the species in the other cells. In three PBEsol tests outside metals, a quarter of the coverage moved a line by 0.14 to 0.37 eV, or 14 to 27% of the species' change to the vacuum level. A line also depends on its structure: bonds 0.02 Å shorter moved one molecule's Hf 4f by 0.22 eV.", "substrate": {"about": "Its own lines are of a hole on one atom near the clean slab's middle, which is only 4 Å under its outermost atoms, moved by their initial-state shifts to the mean of that element's atoms there.", "binding_energy_eV": {"Al 2p3/2": {"r²SCAN": 79.17, "HSE06": 79.05, "PBEsol": 78.95}, "O 1s": {"r²SCAN": 536.02, "HSE06": 535.91, "PBEsol": 536.13}}, "standard_deviation_of_those_atoms'_levels_in_r²SCAN_eV": {"Al": 0.0, "O": 0.06}, "electronic_permittivity_in_the_slab's_middle_in_r²SCAN": 3.1, "change_of_the_vacuum_level_from_the_clean_face's_in_r²SCAN_eV": -0.74}, "lines": [{"line": "Si 2p3/2", "atom": "Si1", "which_is": "Si in SiMe3Cl, bonded to 3 C and Cl", "atoms_like_it_with_itself": 1, "bond_lengths_ang": {"C": [1.85, 1.86, 1.86], "Cl": [2.14]}, "height_over_the_clean_face's_outermost_heavy_atom_ang": 3.1, "binding_energy_eV": {"r²SCAN": 106.94, "HSE06": 106.98, "PBEsol": 106.85}, "shifts": [{"from": "free SiMe3Cl's Si bonded to 3 C and Cl", "eV": {"r²SCAN": 0.03, "HSE06": 0.03, "PBEsol": -0.04}, "initial-state_part_in_r²SCAN_eV": 0.91, "final-state_part_in_r²SCAN_eV": -0.88}], "in_r²SCAN": {"bader_charge_without_and_with_the_hole_e": [2.79, 1.82], "species'_gain_of_bader_electrons_with_the_hole": 0.1, "correction_for_the_hole's_images_already_included_eV": 3.16}}, {"line": "Cl 2p3/2", "atom": "Cl2", "which_is": "Cl in SiMe3Cl, bonded to Si, and to Al of the surface", "atoms_like_it_with_itself": 1, "bond_lengths_ang": {"Si": [2.14], "surface Al": [2.49]}, "height_over_the_clean_face's_outermost_heavy_atom_ang": 2.0, "binding_energy_eV": {"r²SCAN": 205.55, "HSE06": 205.51, "PBEsol": 205.48}, "shifts": [{"from": "free SiMe3Cl's Cl bonded to Si", "eV": {"r²SCAN": 0.23, "HSE06": 0.21, "PBEsol": 0.16}, "initial-state_part_in_r²SCAN_eV": 1.36, "final-state_part_in_r²SCAN_eV": -1.13}], "in_r²SCAN": {"bader_charge_without_and_with_the_hole_e": [-0.8, -0.04], "species'_gain_of_bader_electrons_with_the_hole": 0.1, "correction_for_the_hole's_images_already_included_eV": 3.03}}, {"line": "C 1s", "atom": "C3", "which_is": "C in SiMe3Cl, bonded to 3 H and Si", "atoms_like_it_with_itself": 3, "bond_lengths_ang": {"H": [1.09, 1.09, 1.09], "Si": [1.86]}, "height_over_the_clean_face's_outermost_heavy_atom_ang": 2.7, "binding_energy_eV": {"r²SCAN": 289.8, "HSE06": 289.82, "PBEsol": 289.78}, "shifts": [{"from": "free SiMe3Cl's C bonded to 3 H and Si", "eV": {"r²SCAN": -0.35, "HSE06": -0.35, "PBEsol": -0.41}, "initial-state_part_in_r²SCAN_eV": 0.64, "final-state_part_in_r²SCAN_eV": -0.99}], "in_r²SCAN": {"bader_charge_without_and_with_the_hole_e": [-0.7, -1.39], "species'_gain_of_bader_electrons_with_the_hole": 0.08, "range_of_the_like_atoms'_initial-state_shifts_from_this_one_eV": [-0.04, 0.11], "correction_for_the_hole's_images_already_included_eV": 3.1}}, {"line": "Al 2p3/2", "atom": "Al4", "which_is": "surface Al bonded to 5 O, and to Cl of the species", "atoms_like_it_with_itself": 1, "bond_lengths_ang": {"O": [1.79, 1.84, 1.91, 1.95, 2.01], "species Cl": [2.49]}, "height_over_the_clean_face's_outermost_heavy_atom_ang": -0.3, "binding_energy_eV": {"r²SCAN": 79.41, "HSE06": 79.32, "PBEsol": 79.16}, "shifts": [{"from": "the substrate's own line", "eV": {"r²SCAN": 0.23, "HSE06": 0.27, "PBEsol": 0.21}, "initial-state_part_in_r²SCAN_eV": 0.19, "final-state_part_in_r²SCAN_eV": 0.04}], "in_r²SCAN": {"bader_charge_without_and_with_the_hole_e": [2.5, 2.89], "correction_for_the_hole's_images_already_included_eV": 2.74}}], "agreement_of_the_functionals": {"shifts_whose_sign_they_agree_on": 3, "shifts_whose_sign_they_disagree_on": 0, "other_shifts_within_0.1_eV_of_zero_in_one_or_more": 1, "their_mean_span": "0.07 eV, or 32% of the shifts' mean size"}, "clean_face's_top_atoms'_binding_energies_in_r²SCAN_eV": ["Al bonded to 5 O, 0.4 Å deep: 79.54", "Al bonded to 6 O, 1.7 Å deep: 79.37"], "structure": {"about": "In Å, with z along the outward normal. The atoms with lines are numbered, and the rest of the species and the slab's nearest atoms follow.", "cell_ang": [[10.798, 0.0, 0.0], [0.674, 11.272, 0.0], [0.0, 0.0, 25.0]], "atoms": ["Si1 0.00 0.00 0.00", "Cl2 1.66 0.81 -1.09", "C3 -1.52 1.00 -0.39", "Al4 0.81 1.08 -3.41", "C -0.08 -1.79 -0.47", "H -0.84 -2.31 0.12", "H -0.37 -1.85 -1.52", "H 0.87 -2.29 -0.31", "H -2.37 0.33 -0.59", "H -1.80 1.64 0.45", "H -1.34 1.62 -1.27", "C 0.53 0.22 1.77", "H 0.68 1.27 2.01", "H -0.24 -0.17 2.44", "H 1.46 -0.31 1.97", "O -0.11 2.59 -3.12", "O -0.59 -0.08 -3.12", "O 2.43 1.89 -4.04", "O 0.09 1.03 -5.23", "O 1.66 -0.62 -4.04", "Al -0.12 -0.90 -4.80", "O -0.01 -2.62 -4.04", "Al -1.02 2.46 -4.80", "O -2.53 -1.93 -3.12", "Al 3.14 0.23 -4.80", "Al -1.65 -3.42 -3.53", "Al -2.30 -0.16 -3.54", "O -2.53 1.64 -4.04", "Al 1.90 -2.42 -3.52", "Al 2.30 3.58 -4.81", "O 4.10 0.32 -3.13", "O 0.49 3.72 -5.25", "Al 0.13 4.35 -3.53", "O 1.66 -4.18 -3.12", "Al 0.74 0.74 -6.91", "Al -3.40 3.35 -3.53", "O 1.86 4.43 -3.12"]}, "run_times": ["the ground state of a slab in VASP, in PBEsol and then r²SCAN and then HSE06, with its answer to a field (164 atoms): 1,779 s on 16 vCPUs (Intel Xeon).", "a core hole of a slab in VASP, in PBEsol and then r²SCAN and then HSE06, 4 runs (164 atoms): 729 to 1,093 s each on 16 vCPUs (AMD EPYC, Intel Xeon)."]}